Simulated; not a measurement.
{"formula": "Mg2Ga2SeS4", "space_group": "P-3m1", "property": "point defect", "of": {"defect": "Mg on Ga's site"}, "method": {"name": "HSE06 supercell at one k-point, with the atoms held where r²SCAN+rVV10 left them after a search in PBEsol, and corrected for its size", "program": "VASP 6.6.1, with our DFT code for the band gap and the permittivities, and pydefect 0.10.1 for the correction", "known_error": "This sort of defect wasn't checked systematically, but donors' levels deeper than 0.1 eV were 0.3 eV from measured ones on average, and anion vacancies' 0.5 eV."}, "notes": ["Charges from +1 to −1 were calculated, in a supercell of 63 atoms whose images lie 9.9 Å apart. There, at one mean-value k-point, away from Γ, VASP relaxed ten defect structures with PBEsol, and then, with r²SCAN+rVV10, the best at each charge that the defect held. A relaxation stops, often at its first step in the second functional, once it is predicted to gain under 4 meV more in the first or 8 meV in the second, and that gain is counted. One that runs out of steps may have up to 50 meV left. The size correction (after Kumagai and Oba) uses a static permittivity of 7.3 to 10.8 by axis.", "Only the nearest neighbours are listed, so longer bonds may be left out."], "caution": "Some of these results are doubtful; see the notes after them.", "values": {"host_band_gap_eV": 1.34, "stable_charges": [0, -1], "transition_levels": [{"charges": "0/-1", "above_valence_band_eV": null, "below_conduction_band_eV": null}]}, "structure": {"cell": {"a": 3.734, "c": 15.343}, "sites": [["Mg", "2d", "1/3", "2/3", 0.1056], ["Ga", "2d", "1/3", "2/3", 0.6661], ["Se", "1a", 0, 0, 0], ["S", "2d", "1/3", "2/3", 0.3971], ["S", "2d", "1/3", "2/3", 0.8084]], "relaxed_in": "r²SCAN+rVV10", "starting_structure": "a calculated one, made by putting other elements into a structure from the Materials Project or the Crystallography Open Database and relaxing it with the learned potential PET-OMat"}, "ground_state": {"method": "r²SCAN+rVV10", "program": "our DFT code", "energy_above_hull_meV_per_atom": 42, "magnetic_order": "none"}, "notes_on_the_results": {"notes": ["VASP then ran HSE06 on two of the defect's structures and on the perfect cell, with the atoms held. Those are the states that were stable in r²SCAN or might become so, and the hybrid hasn't tested any other charge. The valence-band top is the perfect cell's highest level, moved by r²SCAN's step from its k-point to the true top, and the gap of 1.3 eV is HSE06's by our DFT code.", "A carrier is widely spread in the hybrid. In so small a cell its exchange with itself and the size correction then make its level too deep, so that isn't settled. In our tests such acceptors came out 0.15 to 0.35 eV deeper than measured.", "As the Fermi level rises through the gap, the defect's charge goes from 0 to −1. (0/−1) isn't settled, and came out 0.21 eV above the valence-band top and 1.13 eV below the conduction-band bottom. No positive state was found to be stable in the gap.", "Counting from the valence-band top, the study from r²SCAN+rVV10's energies, in the same gap, has (0/−1) shallow, about 0.16 eV from the valence-band top by a hydrogen-like model.", "At a charge of −1, it has 4 S at 2.32 to 2.48 Å, where Ga had 4 S at 2.18 to 2.36 Å. At a charge of 0, with one unpaired electron and 93% of the atoms' spin on seven Se, it has 4 S at 2.33 to 2.48 Å, where Ga had 4 S at 2.18 to 2.36 Å.", "At a charge of 0 a carrier has a wide orbital, which in so small a cell gains up to 0.10 eV too much by exchange with itself, so it may be bound that much less.", "The remaining notes are on the crystal's structure and ground state.", "At its size, the gap in r²SCAN+rVV10 is typically 20 to 40% too narrow, by our tests, and can be under half the real one."]}, "run_times": {"this_property": ["Our DFT code, r²SCAN single point (9 atoms, 72 k-points): 4 s on 4 vCPUs (Intel Xeon 6975P-C).", "Our DFT code, r²SCAN single point (9 atoms, 300 k-points): 3 s on 16 vCPUs (AMD EPYC).", "Our DFT code, r²SCAN single point with band energies, 3 runs (9 atoms, 144 k-points): from 10 s (bands at 4 k-points) to 38 s (bands at 95 k-points) on 4 vCPUs, summing to 61 s.", "Our DFT code, HSE06 single point (9 atoms, 98 k-points): 23 s on 16 vCPUs (Intel Xeon).", "Our DFT code, r²SCAN DFPT Γ-point phonons, permittivity and Born charges with their ground state (9 atoms, 144 k-points, 432-point k-mesh for the density and further k-points of its own for the field's response): 3.1 min on 4 vCPUs (Intel Xeon 6975P-C).", "pydefect, finite-size charge corrections, 11 runs: 2 to 3 s each on 4 vCPUs, summing to 24 s.", "Its runs, timed or not, include those on the perfect crystal, and the semilocal search for the defect's structures."]}}